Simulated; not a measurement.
{"formula": "Co2TiSn", "space_group": "Fm-3m", "property": "relaxed structure and ground state", "method": {"name": "rVV10", "program": "VASP 6.6.1", "in_general": "The crystal is relaxed with density functional theory in VASP, a plane-wave PAW code, using rVV10, a nonlocal van der Waals functional, with spin. DFT starts from a learned potential's guess (PET-MAD or PET-OMat) where that lies near the starting structure, and from the starting structure too where the guess goes far. A few collinear magnetic orders are tried wherever a moment survives, and the relaxation keeps the starting symmetry unless such an order lowers it. All this is at 0 K, for perfectly ordered crystals, without zero-point energy, spin–orbit coupling or a Hubbard U. VASP gives the energies, forces and stresses, and our own optimiser moves the atoms and the cell, with the stress corrected for the finite cutoff.", "caveats": ["This functional's exchange is a GGA's, which makes a magnetic insulator's gap far too narrow, or closes it. In our test rev-vdW-DF2 gave NiCl₂ 1.0 eV, where HSE06 gave 4.2."]}, "notes": ["This functional's exchange is a GGA's, which makes a magnetic insulator's gap far too narrow, or closes it. In our test rev-vdW-DF2 gave NiCl₂ 1.0 eV, where HSE06 gave 4.2."], "values": {"volume_Å3_per_atom": 14.3, "density_g_per_cm3": 8.26, "formation_energy_eV_per_atom": -0.336, "band_gap_eV": 0.0, "magnetic_order": "ferromagnetic", "net_spin_moment_μB_per_formula_unit": 2.0, "largest_atomic_spin_moment_μB": 1.06}, "structure": {"cell": {"a": 6.117}, "sites": [["Co", "8c", 0.25, 0.25, 0.25], ["Ti", "4a", 0, 0, 0], ["Sn", "4b", 0.5, 0.5, 0.5]], "relaxed_in": "rVV10", "starting_structure": "a measured one from the Crystallography Open Database", "before_relaxation": {"space_group": "Fm-3m", "cell": {"a": 6.076}, "sites": [["Co", "8c", 0.25, 0.25, 0.25], ["Ti", "4a", 0, 0, 0], ["Sn", "4b", 0.5, 0.5, 0.5]]}}, "measured": ["Measured at an unlisted temperature: a = 6.076 Å (Journal of Magnetism and Magnetic Materials 30, 374, 1983; COD 1525529). The relaxed volume is 2.0% larger."], "notes_on_the_results": {"notes": ["Relaxed Co₂TiSn: space group Fm-3m, 4 atoms in the primitive cell, 14.30 Å³ per atom, 8.26 g/cm³", "Neighbours: Co has 4 Sn at 2.65 Å, 4 Ti at 2.65 Å and 6 Co at 3.06 Å. Ti has 8 Co at 2.65 Å and 6 Sn at 3.06 Å. Sn has 8 Co at 2.65 Å and 6 Ti at 3.06 Å.", "Formation energy: −0.336 eV per atom, from ferromagnetic hcp Co (space group P6_3/mmc), hcp Ti (space group P6_3/mmc) and grey Sn (space group Fd-3m).", "Magnetism: ferromagnetic, with a net moment of 2.00 μB per formula unit (μ₀M = 0.407 T). The moments within atomic spheres, whose radii are about 0.4 of each atom's shortest bond and so grow with it, are Co 1.06 μB.", "This is the lowest state found from eight collinear starts. On the structure relaxed from parallel spins, rougher runs with fewer k-points give the states these energies in meV per Co, by the share of Co–Co pairs that are opposed: parallel, 0; 1/6 at 3.06 Å, +43; half at 3.06 Å (0.8 μB on Co), +76; 1/3 at 3.06 Å, +78. With each relaxed and with the full k-points, the best other state of short period lies 68 meV per Co higher. An order that turns over less often, as with two layers up and two down, or unevenly, as with one spin in four, lies closer to parallel spins, at +43 meV per Co in the rougher runs, but isn't counted as the best other state. The list leaves out further states, from +94 up.", "Band gap (rVV10): none, so it is a metal. Its electrons could fill whole bands, but these overlap the next by at least 0.77 eV. The density of states at the Fermi level, averaged over about 0.1 eV, is 0.27 per eV per atom. Its spin polarisation is 100%, in favour of the majority spin. It is a half-metal: the minority spin has a gap of 0.54 eV, with the Fermi level 0.26 eV above the gap's lower edge."]}, "run_times": {"this_calculation": ["VASP, rVV10 single point, 10 runs: from 24 s (4 atoms, 432 k-points, spin-polarised, light settings) to 3.3 min (8 atoms, 392 k-points, spin-polarised) on 16 vCPUs, summing to 15 min.", "VASP, rVV10 single point (16 atoms, 128 k-points, spin-polarised, light settings): 4.8 min on 32 vCPUs (Intel Xeon).", "The learned potential PET-OMat, finite-difference Hessian to precondition DFT's relaxation, 4 runs: from 9 s (4 atoms) to 11 s (8 atoms) on 4 vCPUs (AMD EPYC), summing to 40 s.", "VASP, rVV10 relaxation, 4 runs (spin-polarised): from 2.9 min (4 atoms, 7×7×7 k-mesh, 3 steps) to 11 min (8 atoms, 392 k-points, 4 steps) on 16 vCPUs, summing to 29 min.", "VASP, rVV10 single point with band energies (4 atoms, 12×12×12 k-mesh, bands at 77 k-points, spin-polarised): 1.9 min on 16 vCPUs (AMD EPYC).", "Together these used 15 vCPU-hours."]}}